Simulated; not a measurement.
{"formula": "CsCdZnF6", "space_group": "Imma", "property": "orbital make-up of the electronic states", "method": {"name": "r²SCAN, with Löwdin's projections of the states", "program": "our DFT code", "known_error": "In our tests on 61 crystals, our DFT code and VASP agreed within 0.05 eV on a centre and 1 point on a share nine times in ten, but another choice of orbitals often changes a share by 10 to 60% of itself, and typically moves a centre by 0.1 eV, or by 0.3 for an early metal's d and 0.7 for a metal's p."}, "notes": ["Our DFT code projects the states on free atoms' orbitals, made orthogonal by Löwdin's method, and our own script averages over energy, so counts and shares are approximate.", "A shell's centre is the mean energy of the middle 80% of its filled states, over all its element's atoms, and its marks are the means around their 10% and 90% points. Its count includes its share of the bonds, so a formally empty shell has one too.", "What a shell has below the lowest energy that is counted, as in the 2s bands of N, O and F, is left out, so its count can be short.", "In our tests against measurement (in arXiv:1505.05245 and arXiv:2007.11150), r²SCAN put the d states of Zn and Cd 1.6 to 3.2 eV too high.", "Energies are from the Fermi level, and states are counted down to −12 eV, or −17 for Cs 5p, Cd 4d and Zn 3d. A shell may have gaps between its marks, so its centre is a mean and needn't be a level. Weight in a distant band can pull a mark far out, and the centre too.", "Densities of states are of both spins, and are converged to about 5%, except beside narrow peaks and in dips. Those at the Fermi level are averaged over about 0.1 eV, so beside a steep edge they take in its tail.", "The empty d shell of Cs isn't projected on, though those of Ca, Sr and Ba are. So the other atoms' figures take in part of that weight, and can read up to about a fifth higher than they would beside one of those three.", "The rest of the states lies in shells that aren't named, such as most elements' outer s, or in no orbital, as between the atoms. Most metals' empty p shells aren't projected on, so their neighbours' counts and shares take in part of that weight.", "These states are calculated without spin–orbit coupling, which would split Cs 5p.", "The remaining notes are on the crystal's structure and ground state.", "Without a U, r²SCAN can turn an insulating oxide or halide with moments into a metal.", "r²SCAN can give a metal moments that are too large, or that the real one lacks, and can choose the wrong order."], "values": {"filled_shells": {"Cs 5p": {"electrons_per_atom": 6.0, "centre_eV": -5.08, "lower_mark_eV": -5.4, "upper_mark_eV": -4.5}, "Cd 4d": {"electrons_per_atom": 9.9, "centre_eV": -5.23, "lower_mark_eV": -6.0, "upper_mark_eV": -2.6}, "Zn 3d": {"electrons_per_atom": 9.7, "centre_eV": -4.39, "lower_mark_eV": -5.7, "upper_mark_eV": -1.6}, "F 2p": {"electrons_per_atom": 5.7, "centre_eV": -2.11, "lower_mark_eV": -4.9, "upper_mark_eV": -0.9}}, "states_at_the_fermi_level_per_eV_per_atom": 0.25, "mean_states_per_eV_per_atom_in_ranges_from_the_fermi_level": {"−1.5 to 0 eV": 0.96, "−0.3 to 0 eV": 0.27, "0 to 0.3 eV": 0.26, "0 to 1.5 eV": 0.073}, "shares_at_the_fermi_level_percent": {"F 2p": 70, "Zn 3d": 23, "Cd 4d": 6, "the rest": 2}, "states_at_the_fermi_level_per_eV_per_atom_of_its_element": {"Cd 4d": 0.13, "Zn 3d": 0.51, "F 2p": 0.26}}, "structure": {"cell": {"a": 7.63, "b": 7.676, "c": 10.411}, "sites": [["Cs", "4e", 0, 0.25, 0.601], ["Cd", "4a", 0, 0, 0], ["Zn", "4c", 0.25, 0.25, 0.25], ["F", "4e", 0, 0.25, 0.2834], ["F", "4e", 0, 0.25, 0.9033], ["F", "16j", 0.2257, 0.0721, 0.1205]], "relaxed_in": "r²SCAN", "starting_structure": "a calculated one from the Alexandria database"}, "ground_state": {"method": "r²SCAN", "program": "our DFT code", "energy_above_hull_meV_per_atom": 22, "magnetic_order": "ferromagnetic"}, "notes_on_the_results": {"notes": ["Within 1.5 eV of the Fermi level the density of states, per eV and atom and averaged over about 0.1 eV, is highest (2.24) at the lower end of that range. Within 1.5 eV of the Fermi level it is lowest (0.000) at the upper end of that range."]}, "run_times": {"this_property": ["Our DFT code, r²SCAN single point with density of states (18 atoms, 7×7×7 k-mesh, 12×12×12 k-mesh for the density of states, spin-polarised): 3.3 min on 16 vCPUs (Intel Xeon)."]}}